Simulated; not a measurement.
{"formula": "AgTaO3", "space_group": "R3c", "property": "relaxed structure and ground state", "method": {"name": "r²SCAN0", "program": "dft", "in_general": "The crystal is relaxed with density functional theory in a plane-wave PAW code, using r²SCAN0, a hybrid of r²SCAN with a quarter of exact exchange, with spin. DFT starts from a learned potential's guess (PET-MAD or PET-OMat) where that lies near the starting structure, and from the starting structure too where the guess goes far. A few collinear magnetic orders are tried wherever a moment survives, and the relaxation keeps the starting symmetry unless such an order lowers it. All this is at 0 K, for perfectly ordered crystals, without zero-point energy, spin–orbit coupling, a Hubbard U or long-range dispersion forces. Here r²SCAN relaxes each crystal first and searches its magnetic orders. r²SCAN0 then relaxes it again on a coarser k-mesh, and its energy is corrected to the usual mesh by the change that r²SCAN shows between the two. In HSE06, where we tested it, that leaves an error of about 2 meV per atom in an insulator, and up to 20 in a metal. Where both functionals give a crystal no moments and a gap of over 0.15 eV, and r²SCAN shows that the coarser mesh displaces its structure, that is corrected in the same way."}, "structure": {"cell": {"a": 5.506, "c": 13.679}, "sites": [["Ag", "6a", 0, 0, 0], ["Ta", "6a", 0, 0, 0.2511], ["O", "18b", -0.0006, 0.4466, 0.4982]], "relaxed_in": "r²SCAN0", "starting_structure": "a measured one from the Crystallography Open Database", "before_relaxation": {"space_group": "R3c", "cell": {"a": 5.528, "c": 13.716}, "sites": [["Ag", "6a", 0, 0, 0], ["Ta", "6a", 0, 0, 0.2492], ["O", "18b", 0.0097, 0.4499, 0.4982]]}}, "values": {"volume_Å3_per_atom": 11.97, "density_g_per_cm3": 9.34, "formation_energy_eV_per_atom": -2.289, "band_gap_eV": 4.57, "least_direct_gap_eV": 4.66, "magnetic_order": "none"}, "measured": ["Measured at an unlisted temperature: a = 5.528 Å and c = 13.716 Å (Zeitschrift für Kristallographie 177, 53, 1986; COD 8103400). The relaxed volume is 1.1% smaller. In the measured cell, the relaxed fractional coordinates put every atom within 0.06 Å of its measured place."], "notes_on_the_results": {"notes": ["Relaxed AgTaO₃: space group R3c, which is within 0.1 Å of space group R-3c, 10 atoms in the primitive cell, 11.97 Å³ per atom, 9.34 g/cm³", "Neighbours: Ag has 9 O (3 at 2.46, 3 at 2.77 and 3 at 2.82 Å) [3 more O at 3.05 Å]. Ta has 6 O (3 at 1.96 and 3 at 2.00 Å) [TaO₆ octahedron]. O has 2 Ta at 1.96 and 2.00 Å (163° apart) and 3 Ag (1 at 2.46, 1 at 2.77 and 1 at 2.82 Å). The shortest Ag–Ta distance is 3.37 Å, Ag–Ag 3.91 Å and Ta–Ta 3.91 Å.", "Formation energy: −2.289 eV per atom, from fcc Ag (space group Fm-3m), bcc Ta (space group Im-3m) and O₂ molecules.", "Magnetism: no moments.", "r²SCAN had relaxed the crystal to 12.12 Å³ per atom.", "Band gap (r²SCAN0): 4.57 eV, indirect, from a point near k = (0.53, 0, 0.11) to the zone-boundary point k = (0, 0.5, 1). The least direct gap is 4.66 eV, at the zone-boundary point k = (0, 0.5, 1). On this structure r²SCAN's gap is 2.41 eV, and its least direct gap is 2.50 eV. Here k is in the reciprocal axes of the conventional cell."]}, "run_times": {"this_calculation": ["r²SCAN single point, 3 runs (10 atoms): from 4 s (50 k-points) to 7 s (7×7×7 k-mesh) on 4 vCPUs (AMD EPYC), summing to 17 s.", "r²SCAN relaxation (10 atoms, 4×4×4 k-mesh, 6 steps): 8 s on 4 vCPUs (AMD EPYC).", "r²SCAN relaxation (10 atoms, 7×7×7 k-mesh, 2 steps): 8 s on 16 vCPUs (AMD EPYC).", "r²SCAN0 relaxation (10 atoms, 50 k-points, 5 steps): 31 s on 16 vCPUs (Intel Xeon).", "r²SCAN single point with band energies, 2 runs (10 atoms, 4×4×4 k-mesh): 6 s (bands at 18 k-points) and 8 s (bands at 62 k-points) on 4 vCPUs (AMD EPYC).", "r²SCAN0 single point with band energies (10 atoms, 4×4×4 k-mesh, bands at 2 k-points): 20 s on 16 vCPUs (AMD EPYC).", "Together these used 18 vCPU-minutes."]}}